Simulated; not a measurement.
{"formula": "LaNi2Zn", "space_group": "Pmmn", "property": "plasma frequency and Fermi velocity", "method": {"name": "r²SCAN", "program": "The DFT code and BoltzTraP2 26.3.1", "known_error": "In our tests on 28 metals, its plasma frequencies missed the measured ones by 13% in the median and were mostly too high, most of all in the magnets Fe and FeSn, at 1.7 and 2.6 times the measured."}, "notes": ["BoltzTraP2 interpolated the bands from 240 irreducible k-points. The sums over the Fermi surface are at 300 K, without spin–orbit coupling. The plasma frequency is Drude's, unscreened. All electrons are taken to have one mean free path λ, which isn't calculated. Correlations that make electrons heavier are left out."], "structure": {"origin_choice": 2, "cell": {"a": 4.176, "b": 6.556, "c": 5.255}, "sites": [["La", "2a", 0.25, 0.25, 0.1408], ["Ni", "4e", 0.25, 0.0598, 0.6179], ["Zn", "2b", 0.25, 0.75, 0.3578]], "relaxed_in": "r²SCAN", "starting_structure": "a calculated one from the Alexandria database"}, "values": {"plasma_frequency_eV": 3.7, "rms_fermi_velocity_1e5_m_per_s": 4.49, "resistivity_times_mean_free_path_1e-16_ohm_m2": 17.4, "lowest_plasma_frequency_eV": 2.14, "highest_plasma_frequency_eV": 4.65, "resistivity_times_mean_free_path_along_best_axis_1e-16_ohm_m2": 12.0, "resistivity_times_mean_free_path_along_worst_axis_1e-16_ohm_m2": 40.6}, "ground_state": {"method": "r²SCAN", "program": "dft", "energy_above_hull_meV_per_atom": 21, "magnetic_order": "none"}, "notes_on_the_results": {"notes": ["The plasma frequency is 4.65 eV along a, 3.86 along b and 2.14 along c, with a root mean square of 3.70. On their own k-mesh, these sums have 0.47 states per eV and atom at the Fermi level.", "The resistivity times λ is 12.0 × 10⁻¹⁶ Ω m² along a, 15.4 along b and 40.6 along c, with a harmonic mean of 17.4.", "The remaining notes are on the crystal's structure and ground state.", "The crystal lies 21 meV per atom above another structure of this formula, one from OQMD in space group R-3m."]}, "run_times": {"this_property": ["r²SCAN single point with band energies (8 atoms, 320 k-points, bands at 96 k-points): 22 s on 4 vCPUs (AMD EPYC).", "r²SCAN single point with band energies, 2 runs (8 atoms, 320 k-points): 8 s (bands at 240 k-points) and 14 s (bands at 320 k-points) on 16 vCPUs (AMD EPYC).", "BoltzTraP2, band interpolation and Boltzmann transport, 2 runs (8 atoms, 6 bands): 3 s (96 irreducible k-points) and 3 s (240 irreducible k-points) on 4 vCPUs (AMD EPYC).", "Together these used 7.7 vCPU-minutes."]}}